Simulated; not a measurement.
{"formula": "Ni4Al3Si", "space_group": "P4/mmm", "property": "Bader charges", "method": {"name": "r²SCAN, with Bader's analysis of the density", "program": "our DFT code", "known_error": "In our tests on over 100 crystals, our DFT code's and VASP's mean charges of an element differed by 0.01 e in the median, and by about 0.3 e at most, in perchlorates, where our DFT code's match a calculation with all the electrons."}, "notes": ["Sites are numbered by element in the order of the structure's list, and are given only where an element's atoms differ by 0.05 e or more.", "A Bader charge is not an oxidation state: in a salt it's usually smaller, and in an alloy it also counts how the atoms share the space.", "Our own script averages the atoms' charges, and gives any maximum of the density on a bond between two like atoms of a non-metal or metalloid to those atoms.", "Electrons between the atoms, as in an electride, count as an atom's unless the density has a maximum there."], "values": {"mean_charges_e": {"Ni": -1.5, "Al": 1.88, "Si": 0.35}, "charges_of_unlike_sites_e": {"Ni1": -1.97, "Ni2": -1.03}, "mean_basin_volumes_Å3": {"Ni": 15.9, "Al": 5.8, "Si": 11.2}}, "structure": {"cell": {"a": 2.839, "c": 11.413}, "sites": [["Ni", "2g", 0, 0, 0.1277], ["Ni", "2g", 0, 0, 0.3873], ["Al", "1c", 0.5, 0.5, 0], ["Al", "2h", 0.5, 0.5, 0.2525], ["Si", "1d", 0.5, 0.5, 0.5]], "relaxed_in": "r²SCAN", "starting_structure": "a calculated one from the Alexandria database"}, "ground_state": {"method": "r²SCAN", "program": "our DFT code", "energy_above_hull_meV_per_atom": 25, "magnetic_order": "none"}, "notes_on_the_results": {"notes": ["The remaining notes are on the crystal's structure and ground state.", "Another structure of this formula, one from our own calculations in space group R3, lies 25 meV per atom below the crystal."]}, "run_times": {"this_property": ["Our DFT code, r²SCAN single point with Bader charges (8 atoms, 864 k-points): 17 s on 4 vCPUs (AMD EPYC)."]}}